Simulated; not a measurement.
{"formula": "ScMnRu2", "space_group": "P4/mmm", "property": "Mössbauer parameters", "of": {"nucleus": "99Ru"}, "method": {"name": "r²SCAN", "program": "dft", "known_error": "In our tests its isomer shifts missed 11 measured ones by 0.06 mm/s on average, of a range of 1.9."}, "notes": ["The parameters are for atoms at rest. Velocities are for the γ ray of 89.4 keV. The coupling is eQVzz, for the excited level's tabulated quadrupole moment Q of +231 mb (Stone, IAEA, INDC(NDS)-0833, 2021).", "The hyperfine field rests on the calculated magnetic order, leaves out its orbital and dipolar parts, which can be as large, and isn't given as a value. In our tests on two oxides, with parallel spins, it was 0.9 and 2.9 times the measured one.", "The isomer shift is against Ru metal, from the density at the nucleus by a straight line that is fitted to the measured shifts of 11 sites. Four of those are complex ions, which we calculated in salts of our own choice. We haven't compared this nucleus's calculated couplings with measured ones.", "The gradients are those of the magnetic state, whose order, uneven filling of the orbitals or slight distortion can give a site a gradient or an asymmetry that the structure's symmetry forbids.", "Where the asymmetry is near 1, the signs and Vzz's axis say little.", "The remaining notes are on the crystal's structure and ground state.", "r²SCAN can give a metal moments that are too large, or that the real one lacks, and can choose the wrong order."], "caution": "The crystal's structure or ground state is in some doubt; see the notes after the results.", "values": {"sites": {"Ru": {"isomer_shift_mm_per_s": -0.13, "quadrupole_coupling_mm_per_s": -0.17, "Vzz_1e21_V_per_m2": -2.2, "asymmetry": 0.84, "Vzz_axis": "at right angles to c", "contact_hyperfine_field_T": null}}}, "structure": {"cell": {"a": 4.341, "c": 3.139}, "sites": [["Sc", "1a", 0, 0, 0], ["Mn", "1c", 0.5, 0.5, 0], ["Ru", "2e", 0, 0.5, 0.5]], "relaxed_in": "r²SCAN", "starting_structure": "a calculated one from the Alexandria database"}, "ground_state": {"method": "r²SCAN", "program": "dft", "energy_above_hull_meV_per_atom": 19, "magnetic_order": "ferromagnetic", "kind_of_order_is_decided_in_this_method": false}, "notes_on_the_results": {"notes": ["At Ru the calculation gives a contact hyperfine field of −24.3 T, counted as positive along the crystal's net spin moment.", "By Löwdin's projections, Ru's d orbitals hold 7.54 electrons, and dxy + dx²−y² − (dxz + dyz)/2 − dz² is +0.14, with z along the axis of Vzz. These counts move charge from anions to cations, so they compare only between sites with like neighbours, and to about 0.03 electron. A positive imbalance makes Vzz more positive, but uneven p orbitals, which aren't counted, often outweigh it.", "The remaining notes are on the crystal's structure and ground state.", "The magnetic order is undecided, since the lowest states are too close to rank with confidence."]}, "run_times": {"this_property": ["r²SCAN single point with electric field gradients, 2 runs (4 atoms, spin-polarised): 20 s (6,656 k-points) and 65 s (16,200 k-points) on 16 vCPUs (AMD EPYC).", "r²SCAN single point (4 atoms, 4,096 k-points, spin-polarised): 48 s on 4 vCPUs (AMD EPYC).", "Together these used 26 vCPU-minutes."]}}